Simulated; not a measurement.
{"formula": "Ba3Cu2F12", "space_group": "Pnnm", "property": "refractive index and optical absorption", "method": {"name": "r²SCAN by independent particles, moved to HSE06's gap, without excitons, local fields, phonons or spin–orbit coupling", "program": "dft", "known_error": "We have no test on magnets, and in our tests on 54 other crystals with direct gaps over 1.2 eV, it missed the refractive index measured below the gap by 3% on average."}, "notes": ["The onsets share the error of HSE06's gap. In our tests on 44 magnetic insulators of 3d metals, HSE06 missed the measured gap, mostly an edge of absorption, by 0.7 eV on average, and was usually too wide.", "Coordinates of k are in the reciprocal axes of the conventional cell.", "The remaining notes are on the crystal's structure and ground state.", "r²SCAN can choose the wrong magnetic order, or give one to a crystal that really has none."], "caution": "Some of these results are doubtful; see the notes after them.", "structure": {"cell": {"a": 9.912, "b": 10.283, "c": 9.595}, "sites": [["Ba", "4e", 0, 0, 0.2458], ["Ba", "4g", 0.1573, 0.3562, 0], ["Ba", "4g", 0.2907, 0.7739, 0], ["Cu", "8h", 0.1478, 0.6015, 0.3129], ["F", "4f", 0, 0.5, 0.3695], ["F", "4g", 0.0385, 0.8594, 0], ["F", "4g", 0.283, 0.0894, 0], ["F", "4g", 0.3558, 0.5293, 0], ["F", "8h", 0.0595, 0.7563, 0.3556], ["F", "8h", 0.0904, 0.6073, 0.1297], ["F", "8h", 0.1925, 0.1903, 0.2284], ["F", "8h", 0.2355, 0.4424, 0.2751]], "relaxed_in": "r²SCAN", "starting_structure": "a guess, made by putting other elements into another crystal's structure, and relaxing or resizing it with learned potentials"}, "values": {"refractive_index_at_long_wavelengths": 1.68, "electronic_permittivity": 2.82, "refractive_index_at_589_nm": 1.73, "refractive_index_at_589_nm_by_polarisation": {"along a": 1.72, "along b": 1.72, "along c": 1.76}, "birefringence_at_long_wavelengths": 0.027, "birefringence_at_589_nm": 0.04, "abbe_number": 16, "onset_of_direct_absorption_at_1_per_μm_eV": 3.19, "onset_above_band_gap_eV": 0.03, "onset_of_direct_absorption_at_10_per_μm_eV": 3.7, "direct_absorption_at_589_nm_per_μm": 0, "efficiency_of_an_ideal_solar_cell_0.5_μm_thick_by_direct_absorption_percent": 1.9}, "ground_state": {"method": "r²SCAN", "program": "dft", "energy_above_hull_meV_per_atom": 0, "magnetic_order": "antiferromagnetic"}, "notes_on_the_results": {"notes": ["Every transition is moved up by 1.67 eV, which makes the least direct gap 3.17 eV, as in HSE06. That is also its band gap, to within 0.02 eV.", "The transition across r²SCAN's least direct gap, at the zone-boundary point k = (0.5, 0, 0.5), is forbidden or nearly so: its Kane energy 2|p|²/m is under 0.01 eV. No transition at that point up to 3.0 eV higher has a mean Kane energy of 1 eV.", "Some polarisation reaches 1 per μm at 3.17 eV, and at 3.57 eV all of them do, a spread of 0.40 eV. By axis, it is first reached at 3.43 eV along a, 3.17 eV along b and 3.19 eV along c. In between, the strongest absorption falls back to 0.05 per μm, at 3.35 eV.", "Up to 10 eV, the mean ε₂, smoothed by 0.1 eV, has peaks of 2.3 at 4.0 eV, 1.8 at 4.8 eV, 1.8 at 6.4 eV and 2.0 at 6.7 eV.", "Sunlight (AM1.5G) offers 1.2 mA/cm² above the band gap of 3.16 eV, of which a film 500 nm thick on a mirror, with no reflection at its front, absorbs 0.7. With only the radiative loss of a perfect absorber with that gap, a film's efficiency would be 1.9%. That is as uncertain as the absorption near the edge.", "The shift exceeds the gap that it corrects, so the strength of the absorption near the edge is uncertain. Where that absorption is strong, the index is uncertain too, even at long wavelengths. In a magnet one shift for all transitions is crude, and those within an ion's own shell, which colour many such crystals, are missing.", "The remaining notes are on the crystal's structure and ground state.", "Without a U, the gap in r²SCAN of a compound with moments on an open d shell can be several times too narrow."]}, "run_times": {"this_property": ["HSE06 single point with band energies (68 atoms, 4 k-points, bands at 4 k-points, spin-polarised): 2.7 min on 32 vCPUs (Intel Xeon).", "r²SCAN single point with independent-particle optics (68 atoms, 54 k-points, 570 bands, k·p interpolation between the k-points, spin-polarised): 12 min on 16 vCPUs (Intel Xeon).", "r²SCAN single point with independent-particle optics (68 atoms, 54 k-points, 1 k-point for the optics, 147 empty bands, spin-polarised): 16 min on 16 vCPUs (Intel Xeon).", "Together these used 8.7 vCPU-hours."]}}